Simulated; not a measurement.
{"formula": "K2LiAlP2", "space_group": "Ibam", "property": "spin–orbit splittings at the band edges", "method": {"name": "r²SCAN with spin–orbit coupling", "program": "dft", "known_error": "In our tests on 11 semiconductors with no atom heavier than tellurium, r²SCAN's split-off energies were typically 5% under the measured ones (in Carrier and Wei, arXiv:cond-mat/0403409), while its gaps are usually too narrow, and its spin splittings have had only one test against measurement (Sakano et al., arXiv:1205.3005)."}, "notes": ["The bands, and so the gap, were made self-consistent with spin–orbit coupling, with no atom moved.", "The crystal has an inversion, which with time reversal keeps every level twofold, so no band's spins are split.", "Coordinates of k are in the reciprocal axes of the conventional cell.", "The remaining notes are on the crystal's structure and ground state.", "The gap in r²SCAN is typically 20 to 30% too narrow, by our tests."], "values": {"r²SCAN_gap_without_the_coupling_eV": 2.28, "r²SCAN_gap_with_the_coupling_eV": 2.28, "valence_top_at": "near k = (0.46, 0, 0)", "conduction_bottom_at": "near k = (0, 1, 0.33)", "valence_spin_splitting_meV": 0, "valence_spin_splitting_coefficient_α_eV_Å": 0, "conduction_spin_splitting_meV": 0, "conduction_spin_splitting_coefficient_α_eV_Å": 0}, "structure": {"cell": {"a": 6.145, "b": 14.741, "c": 6.092}, "sites": [["K", "8j", 0.2265, 0.1741, 0], ["Li", "4a", 0, 0, 0.25], ["Al", "4b", 0.5, 0, 0.25], ["P", "8j", 0.2207, 0.4114, 0]], "relaxed_in": "r²SCAN", "starting_structure": "a calculated one from the Materials Project"}, "ground_state": {"method": "r²SCAN", "program": "dft", "energy_above_hull_meV_per_atom": 0, "magnetic_order": "none"}, "notes_on_the_results": {"notes": ["Without the coupling, neither edge is a threefold level that lies clear of the other bands, so no split-off energy is given."]}, "run_times": {"this_property": ["r²SCAN+SOC single point with band energies (12 atoms, 32 k-points, with a search for the band edges over many further k-points): 10 s on 16 vCPUs (AMD EPYC)."]}}